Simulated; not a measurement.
{"series": "Wet etching by peracetic acid, as an oxidant, with 3 further water molecules: M(OH)₂–M′ in a ten-atom cage, as on a (100) face", "what_changes": "the elements", "about": "These values are gathered from the members' own records, and the series may have further members that aren't given here. A pair of members is compared in the methods that have both. The methods disagree on it if two put it in opposite orders, each by more than any stated margin, and it's otherwise too close to tell if one is within that margin. Signs are counted likewise. A percentage is null where the mean size is within the margin. Agreement between methods doesn't show that they're right.", "quantities": [{"quantity": "the free-energy barrier at 25 °C, in kJ/mol, as the largest rise from the separate reactants, their complex or an intermediate", "methods_and_checks": ["Each cluster is a free molecule, whose name gives the bond that breaks after a dash, or as atoms 1 and 2 of its SMILES, and one step's rate isn't a film's etch rate. The functionals' values are def2-TZVPD single points by PySCF 2.15.1, in SMD water unless another continuum is named, on B3LYP-D4's structures, which a learned potential proposed, and with B3LYP-D4's vibrations. Any CCSD(T) is Psi4 1.11's DLPNO, with MP2's correction to the basis limit and ωB97M-V's solvation. The separate reactants are the cluster alone, and the etchant with its waters, each at 1 mol/L but for water, which is pure. Every method's barrier is along the path whose top is the lowest found by ωB97M-V, though it may start from a minimum beside that path, and every method's highest free energy is on that same path, which needn't be the lowest by the other methods. These calculations missed their check against measurements. ωB97M-V's barriers are 13 kJ/mol (17%) off on average for molecules in water, and order 49 of 53 clearly different pairs rightly, but its differences are about as far off as the measured ones are large. Against films' etch rates it's 27 kJ/mol (30%) off for Si, Ge and their compounds, and 44 (54%) too low for metals' oxides. It orders only 24 of 35 clear pairs of films rightly, and wrongly makes nitride faster than silica in dilute HF, and Ge slower than Si in H₂O₂.", "In our oxidations by peroxides, ωB97M-V is on average 14 kJ/mol (about 12% of the barrier) above CCSD(T) at 100 highest saddles whose O–O is over 1.7 Å, by up to 49, but on average level with it at 292 shorter ones. So a barrier with a long O–O is probably too high, and its choice between two mechanisms with unlike O–O lengths is unreliable.", "The products' complex is the lowest oxidised form that was found, which may lie further steps beyond the last saddle."], "members": [{"member": "Si(OH)₂–Ge on an edge of a ten-atom cage cut from silicon and capped with H, as on a (100) face, with Si elsewhere", "note": "Oxidation in several steps.", "ωB97M-V": 70.7, "PBE0-D3(BJ)": 64.9, "r²SCAN-D4": 53.8, "LC-ωPBE-D3(BJ)": 85.7, "ωB97M-V in C-PCM": 80.7}, {"member": "Ge(OH)₂–Si on an edge of a ten-atom cage cut from silicon and capped with H, as on a (100) face, with Si elsewhere", "note": "Oxidation in several steps.", "ωB97M-V": 92.0, "PBE0-D3(BJ)": 91.4, "LC-ωPBE-D3(BJ)": 101.0}, {"member": "Ge(OH)₂–Ge on an edge of a ten-atom cage cut from germanium and capped with H, as on a (100) face", "note": "Oxidation in several steps. Its record lists a doubt.", "ωB97M-V": 98.2, "PBE0-D3(BJ)": 82.2, "r²SCAN-D4": 59.0, "LC-ωPBE-D3(BJ)": 125.1, "ωB97M-V in C-PCM": 114.0}]}, {"quantity": "the path's highest free energy above the separate reactants at 25 °C, in kJ/mol", "methods_and_checks": ["Each cluster is a free molecule, whose name gives the bond that breaks after a dash, or as atoms 1 and 2 of its SMILES, and one step's rate isn't a film's etch rate. The functionals' values are def2-TZVPD single points by PySCF 2.15.1, in SMD water unless another continuum is named, on B3LYP-D4's structures, which a learned potential proposed, and with B3LYP-D4's vibrations. Any CCSD(T) is Psi4 1.11's DLPNO, with MP2's correction to the basis limit and ωB97M-V's solvation. The separate reactants are the cluster alone, and the etchant with its waters, each at 1 mol/L but for water, which is pure. Every method's barrier is along the path whose top is the lowest found by ωB97M-V, though it may start from a minimum beside that path, and every method's highest free energy is on that same path, which needn't be the lowest by the other methods. These calculations missed their check against measurements. ωB97M-V's barriers are 13 kJ/mol (17%) off on average for molecules in water, and order 49 of 53 clearly different pairs rightly, but its differences are about as far off as the measured ones are large. Against films' etch rates it's 27 kJ/mol (30%) off for Si, Ge and their compounds, and 44 (54%) too low for metals' oxides. It orders only 24 of 35 clear pairs of films rightly, and wrongly makes nitride faster than silica in dilute HF, and Ge slower than Si in H₂O₂.", "In our oxidations by peroxides, ωB97M-V is on average 14 kJ/mol (about 12% of the barrier) above CCSD(T) at 100 highest saddles whose O–O is over 1.7 Å, by up to 49, but on average level with it at 292 shorter ones. So a barrier with a long O–O is probably too high, and its choice between two mechanisms with unlike O–O lengths is unreliable.", "The products' complex is the lowest oxidised form that was found, which may lie further steps beyond the last saddle."], "members": [{"member": "Si(OH)₂–Ge on an edge of a ten-atom cage cut from silicon and capped with H, as on a (100) face, with Si elsewhere", "ωB97M-V": 70.7, "PBE0-D3(BJ)": 64.9, "r²SCAN-D4": 53.8, "LC-ωPBE-D3(BJ)": 85.7, "ωB97M-V in C-PCM": 80.7}, {"member": "Ge(OH)₂–Si on an edge of a ten-atom cage cut from silicon and capped with H, as on a (100) face, with Si elsewhere", "ωB97M-V": 92.0, "PBE0-D3(BJ)": 91.4, "LC-ωPBE-D3(BJ)": 101.0}, {"member": "Ge(OH)₂–Ge on an edge of a ten-atom cage cut from germanium and capped with H, as on a (100) face", "ωB97M-V": 98.2, "PBE0-D3(BJ)": 82.2, "r²SCAN-D4": 59.0, "LC-ωPBE-D3(BJ)": 125.1, "ωB97M-V in C-PCM": 114.0}]}, {"quantity": "the free energy of the whole reaction with the neutral reagent, between separate molecules with no explicit water at 25 °C, in kJ/mol", "methods_and_checks": ["Each cluster is a free molecule, whose name gives the bond that breaks after a dash, or as atoms 1 and 2 of its SMILES, and one step's rate isn't a film's etch rate. The functionals' values are def2-TZVPD single points by PySCF 2.15.1, in SMD water unless another continuum is named, on B3LYP-D4's structures, which a learned potential proposed, and with B3LYP-D4's vibrations. Any CCSD(T) is Psi4 1.11's DLPNO, with MP2's correction to the basis limit and ωB97M-V's solvation. The separate reactants are the cluster alone, and the etchant with its waters, each at 1 mol/L but for water, which is pure.", "Against eight measured equilibria, ωB97M-V's net reactions are 28 kJ/mol (109%) too favourable for the four in which HF replaces a borate's OH, and 6 (47%) off on average for the rest."], "members": [{"member": "Si(OH)₂–Ge on an edge of a ten-atom cage cut from silicon and capped with H, as on a (100) face, with Si elsewhere", "ωB97M-V": -449.9, "PBE0-D3(BJ)": -425.8, "r²SCAN-D4": -432.9, "LC-ωPBE-D3(BJ)": -442.3, "ωB97M-V in C-PCM": -446.3}, {"member": "Ge(OH)₂–Si on an edge of a ten-atom cage cut from silicon and capped with H, as on a (100) face, with Si elsewhere", "ωB97M-V": -434.7, "PBE0-D3(BJ)": -411.4, "r²SCAN-D4": -418.3, "LC-ωPBE-D3(BJ)": -429.1, "ωB97M-V in C-PCM": -432.6}, {"member": "Ge(OH)₂–Ge on an edge of a ten-atom cage cut from germanium and capped with H, as on a (100) face", "ωB97M-V": -364.3, "PBE0-D3(BJ)": -346.5, "r²SCAN-D4": -352.4, "LC-ωPBE-D3(BJ)": -362.4, "ωB97M-V in C-PCM": -352.0}], "agreement": {"margin": 4.0, "all methods": {"on_each_member's_sign": {"agree": 3, "disagree": 0}, "on_each_pair's_order": {"agree": 3, "disagree": 0}}, "PBE0-D3(BJ) against ωB97M-V": {"on_each_member's_sign": {"agree": 3, "disagree": 0}, "on_each_pair's_order": {"agree": 3, "disagree": 0}, "mean_difference": 21.7, "mean_absolute_difference_as_percent_of_the_mean_size": 5.2, "mean_absolute_difference_in_changes_between_members_as_percent_of_their_mean_size": 7.4}, "r²SCAN-D4 against ωB97M-V": {"on_each_member's_sign": {"agree": 3, "disagree": 0}, "on_each_pair's_order": {"agree": 3, "disagree": 0}, "mean_difference": 15.1, "mean_absolute_difference_as_percent_of_the_mean_size": 3.6, "mean_absolute_difference_in_changes_between_members_as_percent_of_their_mean_size": 6.0}, "LC-ωPBE-D3(BJ) against ωB97M-V": {"on_each_member's_sign": {"agree": 3, "disagree": 0}, "on_each_pair's_order": {"agree": 3, "disagree": 0}, "mean_difference": 5.03, "mean_absolute_difference_as_percent_of_the_mean_size": 1.2, "mean_absolute_difference_in_changes_between_members_as_percent_of_their_mean_size": 6.7}, "ωB97M-V in C-PCM against ωB97M-V": {"on_each_member's_sign": {"agree": 3, "disagree": 0}, "on_each_pair's_order": {"agree": 3, "disagree": 0}, "mean_difference": 6.0, "mean_absolute_difference_as_percent_of_the_mean_size": 1.4, "mean_absolute_difference_in_changes_between_members_as_percent_of_their_mean_size": 11.9}}}]}